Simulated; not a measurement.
{"formula": "YCr2Si2C", "space_group": "P4/mmm", "property": "magnetic moments under pressure", "method": {"name": "r²SCAN, from cells of slightly less and more volume with the shape and atoms relaxed, at 0 K", "program": "dft", "known_error": "In our tests of r²SCAN on three strongly magnetic metals, the net moment's fall with pressure was within 12% of the measured one in two of them, but three times too small in YFe₂, and in 29 crystals whose d ln m/d ln V was 1 or more, another meta-GGA found no magnetic order in half, and typically differed by a factor of two in the rest."}, "notes": ["r²SCAN can give V, Cr or Mn moments that are too large, or that the real metal lacks, and may then make it far too soft. In one test, on ten metals in which a third or more of the atoms were of those elements and had at least 1 μB, three bulk moduli were 24 to 43% below the measured ones, and the rest within 18%.", "The remaining notes are on the crystal's structure and ground state.", "r²SCAN puts the magnetic metals Cr, Fe and Co too low in energy beside many of their compounds, so one that has been made can seem unstable, most of all where that element is among its competing phases.", "r²SCAN can give a metal moments that are too large, or that the real one lacks, and can choose the wrong order."], "values": {"log_moment_slope_with_log_volume": 2.02, "hydrostatic_bulk_modulus_GPa": 152}, "structure": {"cell": {"a": 3.949, "c": 5.343}, "sites": [["Y", "1a", 0, 0, 0], ["Cr", "2e", 0, 0.5, 0.5], ["Si", "2h", 0.5, 0.5, 0.2229], ["C", "1b", 0, 0, 0.5]], "relaxed_in": "r²SCAN", "starting_structure": "a calculated one from the Materials Project"}, "ground_state": {"method": "r²SCAN", "program": "dft", "energy_above_hull_meV_per_atom": 21, "magnetic_order": "antiferromagnetic"}, "notes_on_the_results": {"notes": ["With 2% less and more volume (steps of 0.02 in ln V), and the shape and atoms relaxed, in the same magnetic order, the pressure changes by +3.18 and −2.90 GPa, which is a bulk modulus of 152 GPa. Each 1% of volume changes a by 0.27% and c by 0.47%.", "The integral of the spin density's size, which is 0.66 μB per atom, changes by −4.00% when squeezed and by +4.06% when stretched, so d ln m/d ln V is 2.02."]}, "run_times": {"this_property": ["r²SCAN relaxation in a fixed cell, 5 runs (12 atoms, 588 k-points, spin-polarised): from 13 s (2 steps) to 34 s (3 steps) on 16 vCPUs, summing to 1.7 min."]}}